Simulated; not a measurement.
{"formula": "MgMn2AlGe2", "space_group": "P4mm", "property": "magnetocrystalline anisotropy and orbital moments", "method": {"name": "r²SCAN with spin–orbit coupling, in the projected form, by second variation, summed by tetrahedra, without the spins' canting", "program": "dft", "known_error": "On 20 ferromagnetic metals in our tests, given their measured structures and orders, it had the measured easy direction for 16 and the anisotropy constant within a factor of two for 10, but another order can reverse its sign. r²SCAN has no unique form for spins that can tilt. On 60 random magnets with small cells, in the DFT code but with smearing, older PAW data and coarser k-meshes, the spin–orbit part in its multicollinear form, which we trust less, differed from the projected form's by a median of 21%, and had the other sign for 6."}, "notes": ["In the calculated order, spins are opposed in all of the Mn–Mn pairs at 2.82 Å and in none at 3.99 Å. The real crystal's pattern can be another.", "The anisotropy is for 0 K, and includes the dipolar energy. We haven't tested the orbital moments against measurements.", "The remaining notes are on the crystal's structure and ground state.", "r²SCAN can give a metal moments that are too large, or that the real one lacks, and can choose the wrong order.", "r²SCAN's large moments on Mn made several metals' volumes over 5% too large in our tests."], "values": {"anisotropy_constant_MJ_per_m3": 0.3, "anisotropy_energy_meV_per_magnetic_atom": 0.094, "easy_axis": "c", "direction_is_clear_of_the_k_point_error": true, "orbital_moments_μB": {"spins along c": {"Mn": 0.014}, "spins along a": {"Mn": 0.019}}}, "structure": {"cell": {"a": 3.994, "c": 6.269}, "sites": [["Mg", "1a", 0, 0, 0], ["Mn", "2c", 0.5, 0, 0.3301], ["Al", "1b", 0.5, 0.5, 0.6461], ["Ge", "1a", 0, 0, 0.5843], ["Ge", "1b", 0.5, 0.5, 0.0661]], "relaxed_in": "r²SCAN", "starting_structure": "a calculated one from the Open Quantum Materials Database"}, "ground_state": {"method": "r²SCAN", "program": "dft", "energy_above_hull_meV_per_atom": 59, "magnetic_order": "antiferromagnetic"}, "notes_on_the_results": {"notes": ["Spin–orbit coupling is added to the collinear state by second variation. In r²SCAN the spin moments within atomic spheres are Mn ±3.48 μB.", "The easy axis is c. Spins at right angles to it, along a, cost 0.094 meV per magnetic atom more, so K = 0.302 MJ/m³, to within about 0.050 from the k-points and how they are summed.", "In meV per magnetic atom, the energy along a less that along c is made of +0.031 from spin–orbit coupling in second variation with smearing, +0.005 from removing the smearing and +0.059 from the dipolar fields between the atoms (without a sample's shape). Half the change in each element's spin–orbit energy is Mg +0.000, Mn +0.010, Al −0.001, Ge +0.021. That splits what two elements cause together equally between them, and would add up to the first part if second order were exact.", "Orbital moments are means over a site's atoms, projected on orthogonalised (Löwdin) atomic orbitals, in second variation, and positive where parallel to the atom's spin.", "The dipolar part is summed over the spin density of the run without spin–orbit coupling. It leaves out each atom's field on itself, taking an atom to be all the points that lie nearest to it. With touching spheres as the atoms, it would be +0.057 meV per magnetic atom, in place of +0.059.", "In its projected form, r²SCAN sees the spin density only along the direction that is being tested, so a tilt of the spins away from that direction has no exchange field. Symmetry lets the spins cant when they lie along some of these directions. The projected form leaves out the energy of that canting, which can exceed the whole anisotropy, and reverse its sign.", "The finest k-mesh has 3,456 points. The directions' energies are summed on it by tetrahedra, which have no smearing but converge more slowly with the k-mesh. The density, the spin and orbital moments and the elements' shares have a Gaussian smearing of 0.1 eV. The PAW data and the cutoff, of 528 eV, are the defaults of the DFT code."]}, "run_times": {"this_property": ["r²SCAN single point (6 atoms, 432 k-points, spin-polarised): 70 s on 4 vCPUs (Intel Xeon).", "NumPy and SciPy, dipolar sum over the spin density: 6 s on 4 vCPUs (Intel Xeon).", "r²SCAN single point with force-theorem magnetic anisotropy, continued from the converged state (6 atoms, 432 k-points, 3,456-point k-mesh for the non-self-consistent bands, spin-polarised): 8.2 min on 4 vCPUs (Intel Xeon).", "Together these used 38 vCPU-minutes."]}}